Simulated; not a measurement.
{"formula": "C21H48N3NaZn", "space_group": "P1", "property": "orbital make-up of the electronic states", "method": {"name": "r²SCAN+rVV10, with Löwdin's projections of the states", "program": "our DFT code", "known_error": "In our tests on 61 crystals, our DFT code and VASP agreed within 0.05 eV on a centre and 1 point on a share nine times in ten, but another choice of orbitals often changes a share by 10 to 60% of itself, and typically moves a centre by 0.1 eV, or by 0.3 for an early metal's d and 0.7 for a metal's p."}, "notes": ["Our DFT code projects the states on free atoms' orbitals, made orthogonal by Löwdin's method, and our own script averages over energy, so counts and shares are approximate.", "A shell's centre is the mean energy of the middle 80% of its filled states, over all its element's atoms, and its marks are the means around their 10% and 90% points. Its count includes its share of the bonds, so a formally empty shell has one too.", "What a shell has below the lowest energy that is counted, as in the 2s bands of N, O and F, is left out, so its count can be short.", "In our tests against measurement (in arXiv:1505.05245 and arXiv:2007.11150), r²SCAN put the d states of Zn and Cd 1.6 to 3.2 eV too high.", "Energies are from the valence-band top, and states are counted down to −12 eV, or −17 for Zn 3d. A shell may have gaps between its marks, so its centre is a mean and needn't be a level. Weight in a distant band can pull a mark far out, and the centre too.", "The shares of the highest filled and the lowest empty state are means over any states that are degenerate with them. Those within 0.3 eV can differ, since a flatter band nearby can outweigh that state.", "The remaining notes are on the crystal's structure and ground state.", "In a crystal of molecules, the gap in r²SCAN+rVV10 was typically 35 to 45% narrower than by G₀W₀ in our tests."], "caution": "Some of these results are doubtful; see the notes after them.", "structure": {"cell": {"a": 8.084, "b": 9.426, "c": 9.52, "alpha": 61.42, "beta": 78.82, "gamma": 74.48}, "sites": [["Na", "1a", 0.0123, 0.0036, -0.0059], ["Zn", "1a", 0.2472, 0.6098, 0.1367], ["C", "1a", 0.0321, 0.9282, 0.3689], ["C", "1a", 0.118, 0.3389, 0.7725], ["C", "1a", 0.157, 0.7976, 0.3264], ["C", "1a", 0.1682, 0.2854, 0.3873], ["C", "1a", 0.2888, 0.9042, 0.8096], ["C", "1a", 0.3239, 0.8556, 0.2437], ["C", "1a", 0.3274, 0.6353, 0.8104], ["C", "1a", 0.3204, 0.3676, 0.2952], ["C", "1a", 0.3509, 0.7191, 0.9063], ["C", "1a", 0.4361, 0.2612, 0.2195], ["C", "1a", 0.4225, 0.365, 0.4163], ["C", "1a", 0.5431, 0.6895, 0.9215], ["C", "1a", 0.6182, 0.0963, 0.916], ["C", "1a", 0.7895, 0.8182, 0.3523], ["C", "1a", 0.7846, 0.2905, 0.7153], ["C", "1a", 0.7977, 0.0337, 0.7147], ["C", "1a", 0.8079, 0.3758, 0.8086], ["C", "1a", 0.8535, 0.6425, 0.2087], ["C", "1a", 0.8626, 0.8737, 0.4495], ["C", "1a", 0.9256, 0.6932, 0.3102], ["C", "1a", 0.9639, 0.3808, -0.0058], ["N", "1a", 0.0808, 0.7565, 0.2271], ["N", "1a", 0.7804, 0.1151, 0.816], ["N", "1a", 0.9687, 0.306, 0.8894], ["H", "1a", 0.0855, 0.3353, 0.05], ["H", "1a", 0.0921, 0.9532, 0.4464], ["H", "1a", 0.1078, 0.4716, 0.6914], ["H", "1a", 0.0936, 0.2738, 0.3103], ["H", "1a", 0.0797, 0.3547, 0.4457], ["H", "1a", 0.1331, 0.2749, 0.6995], ["H", "1a", 0.1539, 0.9363, 0.782], ["H", "1a", 0.1885, 0.6874, 0.4427], ["H", "1a", 0.1922, 0.6584, 0.7887], ["H", "1a", 0.2342, 0.2954, 0.8358], ["H", "1a", 0.2122, 0.1592, 0.4815], ["H", "1a", 0.3006, 0.9672, 0.1292], ["H", "1a", 0.3051, 0.9735, 0.8698], ["H", "1a", 0.3633, 0.9531, 0.692], ["H", "1a", 0.3697, 0.2533, 0.1342], ["H", "1a", 0.3825, 0.8861, 0.3173], ["H", "1a", 0.3487, 0.4396, 0.4759], ["H", "1a", 0.3727, 0.5013, 0.8717], ["H", "1a", 0.4, 0.6813, 0.6911], ["H", "1a", 0.4177, 0.7612, 0.2183], ["H", "1a", 0.4601, 0.2376, 0.5115], ["H", "1a", 0.4787, 0.1332, 0.3118], ["H", "1a", 0.5527, 0.3084, 0.1553], ["H", "1a", 0.5076, 0.1532, 0.8415], ["H", "1a", 0.5418, 0.4105, 0.3601], ["H", "1a", 0.5693, 0.7552, 0.9808], ["H", "1a", 0.5988, 0.5591, 0.991], ["H", "1a", 0.6155, 0.7329, 0.8022], ["H", "1a", 0.6027, 0.153, 0.9955], ["H", "1a", 0.6159, 0.9658, 0.9902], ["H", "1a", 0.6766, 0.7647, 0.4187], ["H", "1a", 0.665, 0.3575, 0.6532], ["H", "1a", 0.6865, 0.0809, 0.6426], ["H", "1a", 0.7013, 0.3694, 0.9002], ["H", "1a", 0.7443, 0.9256, 0.2407], ["H", "1a", 0.7355, 0.5959, 0.2664], ["H", "1a", 0.7685, 0.9722, 0.4678], ["H", "1a", 0.8065, 0.9011, 0.789], ["H", "1a", 0.8004, 0.508, 0.7254], ["H", "1a", 0.8235, 0.7482, 0.0921], ["H", "1a", 0.8595, 0.3489, 0.0885], ["H", "1a", 0.886, 0.7702, 0.5692], ["H", "1a", 0.8893, 0.2991, 0.6218], ["H", "1a", 0.9138, 0.0541, 0.6332], ["H", "1a", 0.9437, 0.5164, 0.9275], ["H", "1a", 0.9466, 0.546, 0.1863], ["H", "1a", 0.9555, 0.5824, 0.4265], ["H", "1a", 1.0081, 0.0446, 0.2581]], "relaxed_in": "r²SCAN+rVV10", "starting_structure": "a measured one from the Crystallography Open Database"}, "values": {"filled_shells": {"Zn 3d": {"electrons_per_atom": 9.9, "centre_eV": -5.68, "lower_mark_eV": -6.4, "upper_mark_eV": -4.9}, "C 2p": {"electrons_per_atom": 3.1, "centre_eV": -6.14, "lower_mark_eV": -9.0, "upper_mark_eV": -3.5}, "N 2p": {"electrons_per_atom": 3.5, "centre_eV": -4.87, "lower_mark_eV": -9.1, "upper_mark_eV": -1.1}, "H 1s": {"electrons_per_atom": 0.7, "centre_eV": -6.16, "lower_mark_eV": -9.5, "upper_mark_eV": -3.6}}, "shares_within_0.3_eV_of_the_valence_band_top_percent": {"C 2p": 45, "N 2p": 23, "H 1s": 16, "Zn 3d": 4, "the rest": 11}, "shares_within_0.3_eV_of_the_conduction_band_bottom_percent": {"H 1s": 36, "C 2p": 13, "N 2p": 2, "the rest": 49}, "shares_of_the_highest_filled_state_percent": {"C 2p": 50, "N 2p": 18, "H 1s": 16, "Zn 3d": 4, "the rest": 11}, "shares_of_the_lowest_empty_state_percent": {"H 1s": 37, "C 2p": 13, "N 2p": 3, "the rest": 47}}, "ground_state": {"method": "r²SCAN+rVV10", "program": "our DFT code", "energy_above_hull_meV_per_atom": 105, "magnetic_order": "none"}, "notes_on_the_results": {"notes": ["The rest of the states lies in shells that aren't named, such as most elements' outer s, or in no orbital, as between the atoms. At the conduction-band bottom it is so large that the named shells are a poor description. Most metals' empty p shells aren't projected on, so their neighbours' counts and shares take in part of that weight.", "The remaining notes are on the crystal's structure and ground state.", "Its volume ends 7% smaller than in the measured structure from which it began. The calculation leaves out thermal and zero-point expansion."]}, "run_times": {"this_property": ["Our DFT code, r²SCAN+rVV10 single point with density of states (74 atoms, 36 k-points, 7×7×7 k-mesh for the density of states): 3.3 min on 16 vCPUs (AMD EPYC)."]}}